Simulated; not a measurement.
{"subject": "Segregation of N as an interstitial to the coincidence interface of B20 CoSi(001) with Ti-terminated TiN(111)", "series": ["Guests as interstitials at the coincidence interface of B20 CoSi(001) with Ti-terminated TiN(111), in which the guest changes", "N as an interstitial at the interfaces of CoSi (B20), in which the other material or the faces that meet changes"], "method": "Plane-wave PAW r²SCAN, at a cutoff of 510 eV, with no spin–orbit coupling, zero-point energy or entropy. The periodic cell has 249 sites and one guest for every 1.15 nm² of the interface, 8.8 Å from its images. Its size is fixed, and its second interface, whose atoms are held, is 13.7 Å away across the CoSi. The learned potential PET-MAD proposed forms at the interface from 66 starts. r²SCAN relaxed 6 of those forms, mostly the likeliest to be lowest. The perfect crystal, in a cell of 128 sites, was searched likewise. Throughout, the perfect crystal included, the guest is an added atom. It may prefer another sort of site, which isn't compared here. A guest beside a vacancy wasn't tried, and a large one may lie lower there. Nor was it tried on the sites of the TiN or inside that, where it may lie lower. Relaxations ran to 0.015 eV/Å, looser than the program's default, on 3 k-points with a Gaussian smearing of 0.25 eV. Each energy is a single point on 22 k-points, at a smearing of 0.15 eV, with a search for lower electronic states, extrapolated to no smearing. In those the program solves a few k-points and interpolates to the rest, which isn't its default, and the search's trials take a coarser mesh. The other cells' meshes are about as dense. The other methods are such single points on r²SCAN's lowest structures, scaled to their own volume of CoSi: PBEsol (480 eV, lengths × 1.0007) and RPBE (480 eV, lengths × 1.0174). Neighbours are an element's atoms up to 1.25 times as far as its nearest. A segregation energy is a form's energy less that of the guest's lowest form in the perfect crystal, so a negative one means that the interface binds it. Whether the guest would dissolve or precipitate isn't tested.", "known_errors": "In our tests on 6 cases at interfaces, twice the area moved the lowest segregation energy by 0.04 eV on average (8% of the mean size, and at most 0.11 eV), and the change in the work of separation by 0.07 eV on average (8% of the mean size, and at most 0.18 eV). Harder searches on other potentials found a form over 0.05 eV lower, in the bulk or at the interface, in none of 20 random cases, and on the faces in 4 of 20. None of those tests had a compound wire or SiO2. An added guest in a conducting compound has many forms. ", "lab_check": "Too few measurements could be compared to pass or fail our segregation energies at interfaces. Against the only one, a loosely measured enthalpy at Al's interface with Al₂O₃, r²SCAN bound the guest too weakly, by 57% of the measured size.", "clean_interface": {"method": "r²SCAN", "surface_cells_of_wire_and_partner": [6, 15], "angle_between_their_shortest_lattice_vectors_deg": 0.0, "wire_strain_percent": 0, "partner_principal_strains_percent": [1.5, -2.4], "wire_thickness_A": 13.7, "partner_thickness_A": 9.4, "wire_atoms_in_a_full_layer": 24, "wire_atoms_added_at_the_interface": 0, "wires_outer_layers": [{"atoms": 24, "spacing_from_the_partners_first_layer_A": 2.4}], "pairs_across_the_interface": {"Co-N": {"shortest_A": 3.25}, "Co-Ti": {"shortest_A": 2.31, "within_3.43_A": {"pairs_per_nm2": 25.2, "mean_A": 2.88}}, "Si-N": {"shortest_A": 3.25}, "Si-Ti": {"shortest_A": 2.39, "within_3.25_A": {"pairs_per_nm2": 22.6, "mean_A": 2.79}}}, "work_of_separation_J_m2": 3.92, "work_of_parting_one_layer_within_the_wire_J_m2": 3.14, "doubts": ["Some of these results are doubtful; see the notes after them."], "found_by": "learned potentials' searches over translations and the number of the wire's formula units, with the lowest forms relaxed in r²SCAN. The orientation and termination were chosen, and the interface was kept sharp.", "notes_on_the_results": {"doubts": ["It has an electronic state 0.20 eV a cell below the one in which it was relaxed."]}}, "doubts": ["Some of these results are doubtful; see the notes after them."], "in_the_perfect_crystal": [{"form": "interstitial", "r²SCAN": {"nearest_site_of_the_clean_cell_A": 1.31, "guest_to_neighbours_A": {"Si": [1.69, 1.7], "Co": [1.8, 1.98, 2.07]}, "guest_Voronoi_volume_A3": 7.5, "largest_move_of_the_host_A": 0.4, "guest_Bader_charge_e": -2.02}}], "at_the_interface": [{"form": "interstitial, on the plane", "such_places_per_nm2": 0.87, "r²SCAN": {"nearest_site_of_the_clean_cell_A": 1.61, "guest_to_neighbours_A": {"Si": [1.76], "Co": [1.86], "Ti": [1.94, 2.02, 2.03]}, "guest_Voronoi_volume_A3": 8.5, "largest_move_of_the_host_A": 0.3, "guest_Bader_charge_e": -1.91, "segregation_energy_eV": -3.7}}, {"form": "interstitial, on the plane", "such_places_per_nm2": 0.87, "r²SCAN": {"nearest_site_of_the_clean_cell_A": 1.48, "guest_to_neighbours_A": {"Si": [1.75], "Ti": [1.97, 2.02, 2.08], "Co": [2.0]}, "guest_Voronoi_volume_A3": 9.0, "largest_move_of_the_host_A": 0.29, "guest_Bader_charge_e": -1.91, "segregation_energy_eV": -3.67}}, {"form": "interstitial, on the plane", "such_places_per_nm2": 0.87, "r²SCAN": {"nearest_site_of_the_clean_cell_A": 1.69, "guest_to_neighbours_A": {"Co": [1.84, 2.0], "Ti": [1.9, 2.08, 2.08], "Si": [2.44, 2.7, 2.96]}, "guest_Voronoi_volume_A3": 8.9, "largest_move_of_the_host_A": 0.28, "guest_Bader_charge_e": -1.52, "segregation_energy_eV": -3.67}}, {"form": "interstitial, on the plane", "such_places_per_nm2": 0.87, "r²SCAN": {"nearest_site_of_the_clean_cell_A": 1.59, "guest_to_neighbours_A": {"Si": [1.75], "Ti": [1.97, 2.01, 2.12], "Co": [1.97]}, "guest_Voronoi_volume_A3": 8.8, "largest_move_of_the_host_A": 0.32, "guest_Bader_charge_e": -1.9, "segregation_energy_eV": -3.37}}, {"form": "interstitial, on the plane", "such_places_per_nm2": 0.87, "r²SCAN": {"nearest_site_of_the_clean_cell_A": 1.41, "guest_to_neighbours_A": {"Co": [1.8], "Si": [1.82], "Ti": [1.92, 2.0, 2.06]}, "guest_Voronoi_volume_A3": 8.9, "largest_move_of_the_host_A": 0.4, "guest_Bader_charge_e": -1.83, "segregation_energy_eV": -3.28}}, {"form": "interstitial, 0.2 Å from the plane", "such_places_per_nm2": 0.87, "r²SCAN": {"nearest_site_of_the_clean_cell_A": 1.36, "guest_to_neighbours_A": {"Si": [1.81, 1.96], "Co": [2.01], "Ti": [2.01, 2.18, 2.34]}, "guest_Voronoi_volume_A3": 9.0, "largest_move_of_the_host_A": 0.48, "guest_Bader_charge_e": -2.05, "segregation_energy_eV": -3.07}}], "lowest_form": {"segregation_energy_eV": {"r²SCAN": -3.7, "PBEsol": -3.64, "RPBE": -3.43}, "agreement": "The methods agree on the sign. In r²SCAN, PBEsol and RPBE the interface binds the guest. They span 0.27 eV, or 7% of the largest."}, "cohesion": {"method": "The cell is parted between its two materials by 13 Å of vacuum, with a dipole correction, and relaxed. The change in the work of separation is the guest's energy on the faces less that in its lowest form at the interface (Rice and Wang's measure), so a positive one strengthens it and a negative one embrittles it. This is ideal brittle parting, with no plasticity, and it matters only as far as the guest gathers there. r²SCAN relaxed 3 of the potential's forms on the faces. The two materials stay joined at the cell's second interface.", "lab_check": "This sort missed its lab check, of the sign of a guest's effect on adhesion. With the guest in the lowest form that counted on either face, r²SCAN (in some cases r²SCAN+rVV10) had the right sign in 12 of 13 cases where it lowers a measured adhesion, and in 6 of 11 where it raises one (3 of 11 before we found values on oxides' faces unsound, and stopped counting them). With the guest kept on the wire's face those were 9 of 13 and 9 of 11. Most of the measurements are loose, and a bare face can be far more reactive than a real one.", "doubts": ["Some of these results are doubtful; see the notes after them."], "with_the_guest_on_the_face_of_the_wire": {"form": "added, 0.6 Å beyond the outermost plane of the face of CoSi", "r²SCAN": {"guest_to_neighbours_A": {"Si": [1.71, 1.76], "Co": [2.05, 2.33]}, "largest_move_of_the_host_A": 0.28, "guest_Bader_charge_e": -2.04, "change_in_work_function_eV": 0.11, "segregation_energy_eV": -3.16}, "change_in_work_of_separation_eV_per_guest": {"r²SCAN": 0.54, "PBEsol": 0.84, "RPBE": 0.62}, "at_this_coverage": {"r²SCAN": {"J_m2": 0.08, "percent_of_the_clean_work": 1.9}}, "agreement": "The methods agree on the sign. In r²SCAN, PBEsol and RPBE it raises the work of this parting, which isn't the easiest. They span 0.30 eV, or 36% of the largest."}, "with_the_guest_on_the_face_of_the_other_material": {"form": "added, 1.1 Å beyond the outermost plane of the face of TiN", "r²SCAN": {"guest_to_neighbours_A": {"Ti": [1.92, 1.93, 1.93]}, "largest_move_of_the_host_A": 0.15, "guest_Bader_charge_e": -1.51, "change_in_work_function_eV": 0.07, "segregation_energy_eV": -5.54}, "change_in_work_of_separation_eV_per_guest": {"r²SCAN": -1.84, "PBEsol": -1.74, "RPBE": -1.88}, "at_this_coverage": {"r²SCAN": {"J_m2": -0.26, "percent_of_the_clean_work": -6.5}}, "agreement": "The methods agree on the sign. In r²SCAN, PBEsol and RPBE it lowers the work of separation of the interface. They span 0.14 eV, or 7% of the largest."}, "notes_on_the_results": {"doubts": ["In r²SCAN, PBEsol and RPBE, on the faces, the cell without the guest is magnetic, and the guest can change its moments.", "The clean CoSi parts more easily within itself, so this isn't where the joint would break, and its own atoms may also gain by staying on the other face."]}}, "structure": {"about": "The lowest form at the interface, relaxed in r²SCAN, in Å, from the guest outwards. The interface is normal to z.", "cell": [[8.764, 0.0, 0.0], [-4.382, 13.147, 0.0], [-0.73, 0.115, 23.059]], "atoms": "N 0.00 0.00 0.00; Si -0.13 -1.11 -1.36; Co 0.84 1.16 -1.18; Ti -1.34 -0.95 1.03; Ti 0.09 1.71 1.08; Ti 1.60 -0.93 0.84; Si -1.49 1.23 -1.87; N -1.38 0.82 2.18; N 1.58 0.83 2.15; N 0.13 -1.81 2.14; Co 2.00 -1.01 -2.13; Co -2.35 -1.05 -1.93; Co -0.18 -0.05 -3.30; Ti 0.12 -0.08 3.36; Co 0.86 -3.12 -1.10; Si -0.07 3.32 -1.03; Ti -2.86 1.77 0.99; Ti 3.05 1.76 0.89; Si 2.96 1.20 -1.86; Si -1.48 -3.17 -1.33; Ti 0.08 -3.60 1.06; Co -3.62 1.00 -1.08; Si 0.73 2.10 -3.28; N -2.79 -1.86 2.17; N 3.05 -1.83 2.08; N 0.11 3.48 2.23; Si 0.72 -2.35 -3.37; Co 2.07 3.32 -1.85; Si 4.06 -1.02 -1.24; Ti -2.82 -0.07 3.38; Co -2.31 3.35 -1.82; Ti -1.36 2.59 3.40; Ti 3.03 -0.07 3.33; Ti 1.58 2.57 3.39; Ti -1.37 -2.70 3.40; Ti 1.61 -2.69 3.31; Ti -1.34 4.34 0.98; Si 2.09 -0.11 -4.16; Si 2.90 -3.12 -1.90; Ti 1.57 4.29 1.01; Ti -2.79 -3.62 1.04; Si -2.32 -0.14 -4.09; Ti 4.56 -0.92 1.11; Ti 3.06 -3.60 0.90; Co -1.44 2.13 -4.11; N -4.28 0.86 2.15; N -1.34 -0.93 4.61; N 0.11 1.70 4.63; N 1.59 -0.94 4.58; Co -1.42 -2.27 -4.16; N -2.81 3.48 2.18; N 3.02 3.44 2.20; N 1.59 -4.45 2.12; N -1.35 -4.50 2.19; Si -3.65 2.07 -3.23; Co -0.16 4.32 -3.13; Co 4.22 -0.08 -3.30; Si -0.05 -5.31 -0.99; Co -0.20 -4.42 -3.12; Co 2.97 2.14 -4.11; Si -0.12 -0.95 -5.49; Si -4.47 3.21 -1.02; Co 0.75 1.22 -5.41; Co 2.97 -2.28 -4.19; N -2.81 1.69 4.63; Co 0.68 5.62 -0.93; N 3.03 1.69 4.62; N 0.13 -3.56 4.60; Co 4.99 -3.09 -1.07; Ti -4.27 2.57 3.39; Si -1.47 5.63 -1.60; Co 2.01 -5.38 -1.91; Ti -1.34 0.81 5.87; Ti 0.11 -1.83 5.81; Co -2.35 -5.39 -1.69; Ti 1.57 0.82 5.87; Si 2.09 4.29 -3.96; Ti 0.10 5.18 3.41; Ti 4.49 -2.72 3.34; Ti -4.28 4.38 1.15; Si -2.31 4.28 -3.95; Ti 0.12 -5.32 3.38; Co 0.75 -3.21 -5.43; Si -0.11 3.46 -5.38; Si 2.06 -4.52 -4.05; Si -2.30 -4.50 -3.96; Ti 1.57 -6.19 0.97; N -2.81 -3.58 4.62; Ti -1.35 -6.28 0.97; N 4.49 -0.94 4.60; N -1.35 4.31 4.67; Si 5.12 -2.31 -3.29; N 1.58 4.31 4.66; Si -1.49 1.24 -6.25; N 3.04 -3.58 4.61; N -1.35 6.08 2.17; Co -3.63 1.21 -5.40; N 1.59 6.04 2.23; Co -3.61 5.52 -0.93; N 4.50 -4.46 2.18; Co 2.02 -1.00 -6.35; Ti -2.81 -1.80 5.85; Si 4.15 -5.25 -1.07; Ti -2.78 5.20 3.40; Co -2.36 -1.00 -6.33; Ti 3.06 -1.83 5.85; Ti 0.10 3.44 5.93; Co 4.25 -4.46 -3.20; Ti 3.03 -5.32 3.39; Co -4.56 4.31 -3.08; Si 2.91 1.25 -6.26; Si 4.28 -0.96 -5.49; N 0.11 -0.06 7.04; Si -1.49 -3.15 -6.27; Si 0.74 6.46 -3.14; Ti -4.28 0.81 5.87; Co 2.02 3.40 -6.25; Ti -2.80 3.45 5.93; Ti -1.32 -4.45 5.85; Ti 3.04 3.44 5.91; Co -2.36 3.39 -6.25; Ti 1.58 -4.44 5.87; N -2.80 -0.10 7.03; Si -0.13 -5.33 -5.39; Si 2.89 -3.15 -6.29; Co -0.17 -0.09 -7.61; N -1.32 -2.66 7.01; N -4.26 4.32 4.67; N -1.34 2.55 7.12; N 3.03 -0.11 7.06; N 1.57 2.50 7.11; N 1.58 -2.74 7.03; Co 0.76 5.59 -5.31; N -4.26 6.12 2.22; Co -1.41 6.51 -4.05; Si -4.49 3.46 -5.38; Ti 4.53 -6.27 1.14; N -1.34 -6.20 4.65; Si 0.71 2.06 -7.60; N 1.59 -6.21 4.65; Si 0.70 -2.33 -7.67; Si -3.70 6.44 -3.15; Co 5.15 -3.21 -5.41; Si -5.85 5.51 -1.41; Ti 1.56 -1.00 8.09; Ti -1.35 -0.92 8.25; Ti -5.74 5.21 3.43; Si -1.49 5.63 -6.18; Co 2.02 -5.38 -6.27; Ti 0.11 1.63 8.35; Co -3.63 5.58 -5.30; Co -2.35 -5.37 -6.27; Ti -1.33 6.06 5.95; Ti 4.49 -4.46 5.87; Ti 1.57 6.08 5.92; Co -0.18 4.31 -7.51; N -4.28 2.55 7.12; Co 4.21 -0.09 -7.61; Si -3.67 2.06 -7.61; Ti 5.97 -5.34 3.40; Si 4.27 -5.33 -5.40; Si 2.08 -0.14 -8.48; Si -2.31 -0.15 -8.47; Co -0.17 -4.47 -7.57; Ti -2.80 1.63 8.18; N 4.49 -2.70 7.08; N 0.12 -5.27 7.06; Co -1.45 2.09 -8.45; N 0.12 5.20 7.18; Co -1.44 -2.28 -8.53; Ti 3.00 1.59 8.28; N 4.49 -6.21 4.66; Ti 0.12 -3.48 8.27; Co 2.95 2.10 -8.46; Ti -2.77 -3.50 8.11; N -2.81 5.17 7.14; N -2.80 -5.32 7.08; Co 2.94 -2.28 -8.54; Ti -4.26 -0.97 8.26; Ti 1.64 4.28 8.15; N 3.05 -5.32 7.13; Ti -4.26 6.05 5.88; Si 5.09 -2.32 -7.66; Ti 3.04 -3.58 8.29; Ti -1.34 4.33 8.39; Si 2.09 4.26 -8.36; Co -5.81 6.52 -4.04; Si -2.32 4.25 -8.37; Co 4.21 -4.47 -7.57; Co -4.55 4.31 -7.52; Si 2.06 -4.51 -8.45; Si -2.31 -4.51 -8.42; Co 0.77 1.17 -9.75; Si -0.11 -0.98 -9.89; Si 0.70 6.45 -7.55; Si -5.86 5.63 -6.18; Ti -4.29 4.27 8.29; Si -0.12 3.41 -9.70; Si 1.36 0.20 10.25; Co 0.75 -3.22 -9.80; Ti -1.33 -6.15 8.22; Ti 1.54 -6.17 8.20; Co -3.63 1.18 -9.76; N -5.69 5.24 7.12; Si -3.69 6.45 -7.57; Co 2.23 -2.12 10.17; Co -2.26 -2.22 10.17; Si -3.02 0.08 10.26; Co -1.45 6.50 -8.42; Co -2.12 2.34 10.31; Si -1.49 1.23 -10.61; Co 2.19 2.43 10.30; Si 4.26 -0.97 -9.89; Si -0.02 -2.10 10.64; Co 2.01 -1.01 -10.76; Co -2.36 -1.01 -10.71; Co -0.88 0.10 11.05; Si 2.92 1.25 -10.63; Co 0.76 5.57 -9.66; Si -0.12 -5.35 -9.87; Si -1.46 -3.16 -10.68; Si 1.40 -4.44 10.24; Co 2.02 3.39 -10.54; Si -0.01 2.24 11.05; Si -4.50 3.43 -9.79; Ti 4.52 -6.18 8.36; Co -2.39 3.35 -10.58; Si 1.14 4.46 10.48; Si 2.86 -3.14 -10.67; Co 5.15 -3.21 -9.78; Co 3.52 0.10 11.04; Si -3.17 -4.49 10.32; Si -3.00 4.46 10.45; Co -3.64 5.57 -9.69; Co -0.90 -4.35 10.94; Si 4.36 -2.21 10.85; Si -4.37 2.25 10.84; Si 4.25 -5.34 -9.78; Si -1.52 5.62 -10.51; Co -5.81 6.51 -8.43; Co 1.98 -5.43 -10.70; Co -0.93 4.43 11.34; Co -2.05 6.55 10.34; Co 3.46 -4.35 11.17; Si -0.03 6.54 11.16; Co -5.26 4.46 11.12; Si -4.39 6.57 10.63; Si -5.84 5.61 -10.54; Co 6.43 -5.39 -10.61; Co -6.69 6.51 10.32"}, "notes_on_the_results": {"doubts": ["r²SCAN gives CoSi moments here that are probably that functional's error, and which have moved its values at such interfaces by up to about 30%. So the other methods are the better guide.", "In r²SCAN, at the interface, the cell without the guest is magnetic, which may be an artefact."]}, "run_times": ["relaxations with the learned potential PET-MAD, which propose the guest's sites, 3 runs (128 to 249 atoms): 208 to 497 s each on 16 vCPUs (AMD EPYC, Intel Xeon).", "r²SCAN relaxation, 2 runs (128 to 129 atoms): 131 to 230 s each on 8 vCPUs (AMD EPYC).", "r²SCAN single point, with a search for lower electronic states, in the DFT code, 10 runs (128 to 250 atoms): 32 to 314 s each on one H200.", "r²SCAN single point, with a search for lower electronic states, in the DFT code (129 atoms): 1,040 s on 16 vCPUs (AMD EPYC).", "PBEsol stresses of the perfect crystal, for its lattice, in the DFT code (8 atoms): 11 s on 16 vCPUs (AMD EPYC).", "PBEsol single point, with a search for lower electronic states, in the DFT code (129 atoms): 360 s on 16 vCPUs (AMD EPYC).", "PBEsol single point, with a search for lower electronic states, in the DFT code, 6 runs (128 to 250 atoms): 21 to 149 s each on one H200.", "RPBE stresses of the perfect crystal, for its lattice, in the DFT code (8 atoms): 11 s on 16 vCPUs (AMD EPYC).", "RPBE single point, with a search for lower electronic states, in the DFT code (129 atoms): 407 s on 16 vCPUs (AMD EPYC).", "RPBE single point, with a search for lower electronic states, in the DFT code (128 atoms): 24 s on one H100.", "r²SCAN relaxation, 6 runs (249 to 250 atoms): 16 to 70 s each on one H200.", "r²SCAN relaxation, 8 runs (249 to 250 atoms): 282 to 448 s each on 16 vCPUs (AMD EPYC, Intel Xeon).", "r²SCAN single point, with a search for lower electronic states, in the DFT code (250 atoms): 3,248 s on 32 vCPUs (AMD EPYC).", "r²SCAN single point, with a search for lower electronic states, in the DFT code, in which at least one calculation stopped for want of memory, 5 runs (250 atoms): 1,050 to 2,912 s each on 32 vCPUs (AMD EPYC, Intel Xeon).", "RPBE single point, with a search for lower electronic states, in the DFT code, 5 runs (249 to 250 atoms): 40 to 80 s each on one H200."]}